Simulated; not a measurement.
{"formula": "Y3IrO6", "space_group": "R-3", "property": "point defect", "of": {"defect": "interstitial Ir"}, "method": {"name": "r²SCAN supercell at one k-point, searched from several starting structures in PBEsol, corrected for its size, and set against HSE06's band edges", "program": "VASP 6.6.1, with our DFT code for the band edges and the permittivity, and pydefect 0.10.1 for the correction", "known_error": "This sort of defect wasn't checked systematically, but donors' levels deeper than 0.1 eV were 0.4 eV from measured ones on average, and anion vacancies' 0.6 eV; formation energies were 0.5 eV off for Schottky and Frenkel pairs, nearly all in halides, and a like calculation of neutral oxygen vacancies was 0.8 eV off."}, "notes": ["Charges from +3 to −3 were calculated, in a supercell of 60 atoms whose images lie 9.7 Å apart. There, at one mean-value k-point, away from Γ, VASP relaxed 16 defect structures with PBEsol, and then, with r²SCAN, the best at each charge that the defect held. A relaxation stops, often at its first step in the second functional, once it is predicted to gain under 4 meV more in the first or 8 meV in the second, and that gain is counted. One that runs out of steps may have up to 50 meV left. The size correction (after Kumagai and Oba) uses a static permittivity of 13.2 to 13.6 by axis.", "The band edges are HSE06's, by our DFT code, 3.9 eV apart. Aligned by the mean electrostatic potential, HSE06's valence-band top lies 0.87 eV below r²SCAN's, and its conduction-band bottom 0.56 eV above r²SCAN's, whose gap is 2.42 eV with the supercell's settings. These values leave out spin–orbit coupling, which narrows the ground state's gap by 0.21 eV. Unless it is said below, a deep level stays put while those edges move, so its depth changes by that edge's shift.", "The remaining notes are on the crystal's structure and ground state.", "In our tests on compounds of Rh, Ir, Pd, Pt or Au with oxygen or a halogen, the gap in r²SCAN was typically 30 to 50% narrower than HSE06's, which may itself be too wide.", "With spin–orbit coupling a gap in r²SCAN is usually too narrow, so it needn't be nearer the real one than the gap without."], "caution": "Some of these results are doubtful; see the notes after them.", "structure": {"cell": {"a": 9.669, "c": 9.996}, "sites": [["Y", "18f", 0.0464, 0.267, 0.1865], ["Ir", "3a", 0, 0, 0], ["Ir", "3b", 0, 0, 0.5], ["O", "18f", 0.0305, 0.197, 0.8939], ["O", "18f", 0.0366, 0.2094, 0.4017]], "relaxed_in": "r²SCAN", "starting_structure": "a calculated one from the Alexandria database"}, "values": {"stable_charges": null, "transition_levels": null, "formation_energy_with_fermi_level_at_valence_band_top_eV": null, "formation_energy_with_fermi_level_in_mid_gap_eV": null}, "ground_state": {"method": "r²SCAN", "program": "our DFT code", "energy_above_hull_meV_per_atom": 78, "magnetic_order": "none"}, "notes_on_the_results": {"notes": ["The defect's levels aren't settled, since at a charge of 0 a run didn't finish or didn't settle.", "The study goes on without counting those runs of the defect, so none of the numbers below is settled. As the Fermi level rises through the gap, the defect's charge goes from +3 to +1, then −2, then −3. (+3/+1) lies 0.69 eV above the valence-band top and 3.16 eV below the conduction-band bottom. It takes more than one electron at once, but there the charge +2 lies 0.02 eV higher, so near that a negative U isn't shown. (+1/−2) lies 1.60 eV above the valence-band top and 2.25 eV below the conduction-band bottom. It takes more than one electron at once (negative U), and there the charge 0 lies 0.21 eV higher and −1 lies 1.01 eV higher. (−2/−3) lies 2.37 eV above the valence-band top and 1.48 eV below the conduction-band bottom.", "At a charge of +3, it has 4 O at 2.06 to 2.09 Å and 1 Ir at 2.43 Å. At a charge of +1, it has 4 O at 2.06 to 2.19 Å. At a charge of −2, with one unpaired electron and 88% of the atoms' spin on two Ir, it has 1 O at 2.14 Å, 1 Ir at 2.39 Å and 1 Y at 2.57 Å, and one O atom has moved 1.9 Å away from it. At a charge of −3, it has 2 O at 2.18 to 2.62 Å, 1 Ir at 2.49 Å and 2 Y at 2.51 to 2.64 Å, and one O atom has moved 1.9 Å away from it.", "Formation energy, not settled: 5.94 eV with the Fermi level in mid-gap (3.60 eV at the valence-band top and 0.61 eV at the conduction-band bottom), under the conditions of growth that favour the defect most, with a chemical potential, counted from the element at 0 K, of 0.00 eV for Ir, in equilibrium with elemental Ir. These energies put the crystal 78 meV per atom above its competing phases of other formulas, so it is taken as level with them, which narrows the chemical potentials' range or fixes them.", "At a charge of +1 the defect can capture an electron from the conduction-band bottom, which frees 2.04 eV. Its luminescence isn't settled, since its levels aren't, so these numbers are only for information. The atoms then move, by 3.3 amu^½ Å in mass-weighted distance, and give 0.94 eV to phonons, so the emission peaks at 1.09 eV. Of that relaxation, 0.24 eV is the correction for the cell's size, mostly for the ions' polarisation beyond it. The motion and its forces are only those within the cell. By the forces that set off that motion, the phonons' mean energy is 44 meV, and so the Huang–Rhys factor is 21. That makes the band 0.48 eV wide at half its height in the cold, and 0.58 eV at 300 K. The two states' parabolas cross 0.32 eV up, which is the classical barrier to capture without light. Any error in HSE06's gap passes into these energies. This capture is at the level (+1/0), 1.82 eV above the valence-band top and 2.04 eV below the conduction-band bottom. That isn't among the levels above, since the state at a charge of 0 misses being stable by 0.21 eV where it comes nearest. In that state, with one unpaired electron and 79% of the atoms' spin on one Ir, it has 4 O at 2.06 to 2.17 Å.", "At a charge of 0 at least one starting structure didn't settle, or rearranged the whole cell, and is left out. Where Ir has a partly filled d or f shell, its levels are less sure, since r²SCAN misplaces such a shell.", "No charge more positive than +3 was calculated, though it may reach one, so a level may be missing, and the formation energy too high. Each charge's spin was chosen at a k-point that splits degenerate levels, and in PBEsol unless another came close there, so a higher one may be the true one. Only its likeliest places were calculated, so a lower one may have been missed. Only the nearest neighbours are listed, so longer bonds may be left out."]}, "run_times": {"this_property": ["Our DFT code, r²SCAN single point (20 atoms, 54 k-points): 11 s on 4 vCPUs (Intel Xeon 6975P-C).", "Our DFT code, HSE06 single point with band energies (20 atoms, 54 k-points, bands at 1 k-point): 72 s on 16 vCPUs (AMD EPYC).", "Our DFT code, r²SCAN single point with band energies (20 atoms, 81 k-points, bands at 4 k-points): 7 s on 4 vCPUs (AMD EPYC).", "Our DFT code, r²SCAN DFPT Γ-point phonons, permittivity and Born charges with their ground state (20 atoms, 54 k-points, further k-points of its own for the field's response): 2.7 min on 4 vCPUs (Intel Xeon 6975P-C).", "pydefect, finite-size charge corrections, 21 runs: 2 to 3 s each on 4 vCPUs (AMD EPYC), summing to 48 s.", "Its runs, timed or not, include those on the perfect crystal, and any on an element, but not those behind its hull of competing phases."]}}